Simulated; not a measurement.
{"formula": "InAs", "space_group": "F-43m", "property": "point defect", "of": {"defect": "N on As's site"}, "method": {"name": "r²SCAN+rVV10 supercell at one k-point, searched from several starting structures in PBEsol, corrected for its size, and set against HSE06's band edges, with the energies of the states that are stable or nearly so from a larger supercell of 128 atoms", "program": "VASP 6.6.1, with our DFT code for the band edges and the permittivity, and pydefect 0.10.1 for the correction", "known_error": "This sort of defect wasn't checked systematically, but donors' levels deeper than 0.1 eV were 0.4 eV from measured ones on average, and anion vacancies' 0.6 eV; formation energies were 0.5 eV off for Schottky and Frenkel pairs, nearly all in halides, and a like calculation of neutral oxygen vacancies was 0.8 eV off; those tests had no larger supercell."}, "notes": ["Charges from +2 to −2 were calculated, in a supercell of 54 atoms whose images lie 12.9 Å apart. There, at one mean-value k-point, away from Γ, VASP relaxed 14 defect structures with PBEsol, and then, with r²SCAN+rVV10, the best at each charge that the defect held. A relaxation stops, often at its first step in the second functional, once it is predicted to gain under 4 meV more in the first or 8 meV in the second, and that gain is counted. One that runs out of steps may have up to 50 meV left. The size correction (after Kumagai and Oba) uses a static permittivity of 14.9, from our DFT code's perturbation theory with r²SCAN. That functional gives this crystal a direct gap of only 0.15 eV, so the permittivity is a rough one, from a coarse k-mesh that avoids the points of high symmetry.", "N₂ is taken as no richer than at 1000 K and 1 bar, and all else is at 0 K.", "An electron that might trap itself beside it wasn't sought. Only the nearest neighbours are listed, so longer bonds may be left out."], "caution": "Some of these results are doubtful; see the notes after them.", "values": {"host_band_gap_eV": 0.43, "stable_charges": [0], "transition_levels": [], "formation_energy_with_fermi_level_at_valence_band_top_eV": {"0": 1.73, "-1": 3.0}, "formation_energy_with_fermi_level_in_mid_gap_eV": 1.73, "growth_for_these_energies": {"favours_the_defect": "most", "chemical_potentials_from_elements_at_0_K_eV": {"N": -1.03, "As": -0.72}, "in_equilibrium_with": ["elemental In", "N₂ gas at 1000 K and 1 bar"]}}, "structure": {"cell": {"a": 6.082}, "sites": [["In", "4a", 0, 0, 0], ["As", "4c", 0.25, 0.25, 0.25]], "relaxed_in": "r²SCAN+rVV10", "starting_structure": "a measured one from the Crystallography Open Database"}, "ground_state": {"method": "r²SCAN+rVV10", "program": "our DFT code", "energy_above_hull_meV_per_atom": 0, "magnetic_order": "none"}, "notes_on_the_results": {"notes": ["Aligned by the mean electrostatic potential, HSE06's valence-band top lies 0.14 eV below r²SCAN+rVV10's, and its conduction-band bottom 0.15 eV above r²SCAN+rVV10's, whose gap is 0.13 eV with the supercell's settings. Unless it is said below, a deep level stays put while those edges move, so its depth changes by that edge's shift.", "With r²SCAN+rVV10, VASP also relaxed the states that are stable or nearly so in a larger supercell, of 128 atoms whose images lie 17.2 Å apart, and corrected them likewise. That changed their energies by −0.17 eV at 0. The results include those changes, while the structures and any other state's energy are the first cell's. Counting from the valence-band top, the first cell alone gave no level in the gap. A still larger cell might move the formation energy by up to as much again, either way.", "The defect is neutral at every Fermi level, with no level in the gap.", "At a charge of 0, it has 4 In at 2.28 Å, where As had 4 In at 2.63 Å.", "These numbers aren't settled, and are only for information. With the Fermi level at the valence-band top, the formation energy came out at 4.67 eV at a charge of −2.", "With the Fermi level at the valence-band top, the formation energy is 4.04 eV at a charge of +2 and 4.25 eV at +1. By these runs those charges are never stable, and in a larger cell the defect may not keep them.", "The remaining notes are on the crystal's structure and ground state.", "In r²SCAN+rVV10, a gap as narrow as this crystal's is often half the real one, or less."]}, "run_times": {"this_property": ["Our DFT code, r²SCAN single point, 2 runs (2 atoms): 2 s (6×6×6 k-mesh) and 6 s (9×9×9 k-mesh) on 4 vCPUs (AMD EPYC 9R45).", "Our DFT code, r²SCAN single point with band energies, 4 runs (2 atoms, 7×7×7 k-mesh): from 3 s (bands at 2 k-points) to 5 s (bands at 4 k-points) on 4 vCPUs, summing to 16 s.", "Our DFT code, HSE06 single point with band energies, 2 runs (2 atoms, 7×7×7 k-mesh): 5 s (bands at 1 k-point) and 17 s (bands at 2 k-points) on 16 vCPUs (AMD EPYC).", "Our DFT code, r²SCAN DFPT permittivity and Born charges with their ground state (2 atoms, 5×5×5 k-mesh): 16 s on 4 vCPUs (Intel Xeon Platinum 8488C).", "Our DFT code, r²SCAN DFPT Γ-point phonons with their ground state (2 atoms, 5×5×5 k-mesh): 31 s on 4 vCPUs (Intel Xeon Platinum 8259CL).", "pydefect, finite-size charge corrections, 16 runs: 2 to 3 s each on 4 vCPUs, summing to 33 s.", "Its runs, timed or not, include those on the perfect crystal, and any on an element, but not those behind its hull of competing phases."]}}